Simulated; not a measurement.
{"formula": "NiO2", "space_group": "P-3m1", "property": "point defect", "of": {"defect": "F on O's site"}, "method": {"name": "r²SCAN+rVV10 supercell at one k-point, searched from several starting structures in PBEsol, corrected for its size, and set against HSE06's band edges", "program": "VASP 6.6.1, with our DFT code for the band edges and the permittivity, and pydefect 0.10.1 for the correction"}, "notes": ["Charges from +1 to −1 were calculated, in a supercell of 72 atoms whose images lie 9.6 Å apart. There, at one mean-value k-point, away from Γ, VASP relaxed seven defect structures with PBEsol, and then, with r²SCAN+rVV10, the best at each charge that the defect held. A relaxation stops, often at its first step in the second functional, once it is predicted to gain under 4 meV more in the first or 8 meV in the second, and that gain is counted. One that runs out of steps may have up to 50 meV left. The size correction (after Kumagai and Oba) uses a static permittivity of 4.5 to 17.9 by axis.", "Only the nearest neighbours are listed, so longer bonds may be left out. The host's Ni may turn high-spin beside a defect, which wasn't sought, so lower states may have been missed. In such a compound of Ni, HSE06's gap may be too wide as well as too narrow, and the levels' depths err with it. The edges' error also passes into the formation energies of charged states, and of those with a shallow or localised carrier.", "The remaining notes are on the crystal's structure and ground state.", "The gap in r²SCAN+rVV10 is typically 20 to 30% too narrow, by our tests."], "caution": "Some of these results are doubtful; see the notes after them.", "structure": {"cell": {"a": 2.772, "c": 4.335}, "sites": [["Ni", "1a", 0, 0, 0], ["O", "2d", "1/3", "2/3", 0.2168]], "relaxed_in": "r²SCAN+rVV10", "starting_structure": "a guess, made by putting other elements into another crystal's structure, and relaxing or resizing it with learned potentials"}, "values": {"host_band_gap_eV": 2.48, "stable_charges": [1, 0], "further_charges_may_be_stable": true, "transition_levels": [{"charges": "+1/0", "above_valence_band_eV": 1.48, "below_conduction_band_eV": 1.01}], "formation_energy_with_fermi_level_at_valence_band_top_eV": {"+1": -0.34, "0": 1.14}, "formation_energy_with_fermi_level_in_mid_gap_eV": 0.9, "growth_for_these_energies": {"chemical_potentials_from_elements_at_0_K_eV": {"F": -2.01, "O": 0.0}, "in_equilibrium_with": ["the phases into which the crystal would decompose, in its place", "solid Ni₂O₃ (structure by analogy)", "solid NiF₂ from the Materials Project"]}, "unpaired_electrons": {"+1": 0, "0": 1}, "capture_of_a_carrier": {"charge_before": 0, "captures": "hole", "zero_phonon_line_eV": 1.48, "relaxation_energy_eV": 0.12, "mean_phonon_energy_meV": null, "huang_rhys_factor": null, "classical_barrier_to_nonradiative_capture_eV": null, "emission_peak_if_radiative_eV": 1.36, "emission_width_at_300_K_eV": 0.19}}, "ground_state": {"method": "r²SCAN+rVV10", "program": "our DFT code", "energy_above_hull_meV_per_atom": 19, "magnetic_order": "none"}, "notes_on_the_results": {"notes": ["Aligned by the mean electrostatic potential, HSE06's valence-band top lies 0.80 eV below r²SCAN+rVV10's, and its conduction-band bottom 0.49 eV above r²SCAN+rVV10's, whose gap is 1.19 eV with the supercell's settings. Unless it is said below, a deep level stays put while those edges move, so its depth changes by that edge's shift.", "At a charge of +1, it has 3 Ni at 1.95 Å, where O had 3 Ni at 1.86 Å. At a charge of 0, with one unpaired electron and 71% of the atoms' spin on three Ni, it has 3 Ni at 1.97 Å, where O had 3 Ni at 1.86 Å.", "By these energies the crystal can't form from O₂ at 1000 K and 1 bar (−1.10 eV for O), so, of the growths that its competing phases allow, the one that needs the least of that gas is taken, whether or not it is the best. These energies put the crystal 8 meV per atom above its competing phases of other formulas, which is within the functional's error, so it is taken as level with them, which narrows the chemical potentials' range or fixes them.", "At a charge of 0 the defect can capture a hole from the valence-band top, which frees 1.48 eV. The atoms then move, by 0.4 amu^½ Å in mass-weighted distance, and give 0.12 eV to phonons, so the emission peaks at 1.36 eV. Of that relaxation, 0.05 eV is the correction for the cell's size, mostly for the ions' polarisation beyond it. The motion and its forces are only those within the cell. They relax too little within the cell for the phonons' energy to be told from noise, but by a classical estimate the band is 0.19 eV wide at half its height at 300 K. As it came, that energy is 66 meV, for a Huang–Rhys factor of 1.9, which is only for information. The two states' parabolas cross 3.8 eV up, which is the classical barrier to capture without light. Any error in HSE06's gap passes into these energies. With so little relaxation the barrier can't be told from noise either. In our tests in GaN, this method's emission peaks were 0.15 to 0.9 eV too low.", "At a charge of −1 the extra electrons spread widely from each of the search's usual starting structures that settled in PBEsol, whose conduction band lies too low. A DX centre isn't ruled out.", "These numbers aren't settled, and are only for information. With the Fermi level at the valence-band top, the formation energy came out at 4.42 eV at a charge of −1.", "With the Fermi level less than 0.34 eV above the valence-band top its energy is below zero, so it would form until it had pushed the Fermi level back.", "The remaining notes are on the crystal's structure and ground state.", "The crystal's relaxation began in space group C2/m with 3 atoms in the primitive cell, and ended within 0.03 Å of the higher symmetry of space group P-3m1."], "on_the_method": {"known_error": "Twenty donors' levels were 0.15 eV from measured ones on average, but the seven deeper than 0.1 eV were 0.4 off and the worst 1.4; formation energies were 0.5 eV off for Schottky and Frenkel pairs, nearly all in halides, and a like calculation of neutral oxygen vacancies was 0.8 eV off."}}, "run_times": {"this_property": ["Our DFT code, r²SCAN single point, 2 runs (3 atoms): 4 s (288 k-points) and 8 s (1,296 k-points) on 4 vCPUs (AMD EPYC).", "Our DFT code, r²SCAN single point with band energies, 4 runs (3 atoms): from 4 s (288 k-points, bands at 54 k-points) to 8 s (288 k-points, bands at 518 k-points) on 4 vCPUs (AMD EPYC), summing to 23 s.", "Our DFT code, HSE06 single point with band energies (3 atoms, 600 k-points, bands at 7 k-points): 34 s on 16 vCPUs (AMD EPYC).", "Our DFT code, r²SCAN DFPT Γ-point phonons, permittivity and Born charges with their ground state (3 atoms, 726 k-points, 864-point k-mesh for the field's response in a reduced basis, 2,048-point k-mesh for the sum of the electric susceptibility): 57 s on 16 vCPUs (AMD EPYC).", "pydefect, finite-size charge corrections, 9 runs: 2 to 3 s each on 4 vCPUs (AMD EPYC), summing to 20 s.", "Its runs, timed or not, include those on the perfect crystal, and any on an element, but not those behind its hull of competing phases."]}}